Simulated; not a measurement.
{"material": "amorphous SiO₂/largely crystalline HfO₂ with an oxide layer of Pr", "family": "dipole layers between amorphous silica and largely crystalline hafnia", "design": {"dopant": "Pr", "codopant": null, "share": 50}, "added_cations_1e14_per_cm2": {"Pr": 7.26}, "method": "Learned potentials made this structure. NEP89 quenched the two films, and PET-MAD relaxed them, and then, with every mass set to 25 u, melted the middle of the stack at 5000 K, held it at 3200 K for 4.5 ps, cooled it to 1400 K in 9 ps and then to 100 K, and relaxed it. r²SCAN in our DFT code at 500 eV (PAW, Γ point, dipole correction) then relaxed it for up to 12 steps, towards 0.12 eV/Å. Atoms tagged 0 stayed where the potentials put them, and those tagged 2 moved as one body. The undoped stacks' and crystalline oxides' values were calculated beforehand in our DFT code, with the same PAW files. A threshold shift is the vacuum step of a blank, which is the same stack with a layer of HfO₂, less this stack's. The learned potential is poor for open 4f shells, so it melted La in place of Pr, and only the DFT relaxation tells the two apart. There Pr is trivalent, with its 4f electrons held in the core, so their levels are left out of the gap.", "check_against_measurements": "This method missed its check: for six elements, differences between mean shifts were 0.32 V off, where 0.25 was allowed and predicting no change gives 0.44. That supports a large change's direction, and not its size. The other quantities are unchecked. No measured shift was compared for Pr.", "limits": "There is no silicon channel, gate metal or fixed charge, and the layer was put at the interface by hand. The potentials have no explicit long-range electrostatics. PET-MAD's energies favour large dipoles more than r²SCAN's do, so it probably exaggerates differences between layers. The slab's free faces can set its gap. The melt's height is fixed by an assumed volume for each oxide, which the added thickness mostly repeats.", "note": "This is one small glass. Its step scatters from glass to glass by 0.6 to 1.2 V, depending on the layer, so only the mean of many is a prediction. A state's shares are as our DFT code divides it among the atoms, and another division would give other shares.", "caution": "Some of these results are doubtful; see the notes after them.", "zero_of_the_shifts": "The blank only adds HfO₂ to HfO₂, which should shift nothing, yet its vacuum step lies 0.26 ± 0.05 V from that of the stack with no layer, for an unknown cause. So the zero of these shifts is unsure by about that much, and those from the blank were mostly more negative than the measured ones.", "threshold_shift_of_all_cells_V": {"mean": -0.682, "standard_error": 0.071, "cells": 128, "mean_from_the_stack_with_no_layer": -0.417}, "r2SCAN": {"vacuum_step_hafnia_less_silica_eV": -0.625, "slab_gap_eV": 4.296, "highest_filled_state_shares": {"Si": 0.01, "O": 0.93, "Hf": 0.02, "Pr": 0.04}, "lowest_empty_state_shares": {"Si": 0.01, "O": 0.48, "Hf": 0.44, "Pr": 0.07}, "threshold_shift_V": -0.748, "largest_force_left_eV_per_angstrom": 0.112, "dopants": {"Pr": {"effective_coordination_number": 5.19, "oxygen_bond_angstrom": 2.397, "share_of_its_oxygens_on_Si": 0.48, "share_of_its_oxygens_on_Hf": 0.52}}, "Si_O_Si_bridges": 42, "oxygens_on_one_Si": 12, "O_O_bonds": 0}, "structure_from_the_learned_potentials": {"cell_angstrom": [10.5, 10.5, 29.0], "elements": "Si Si Si O Si O Si O O O O Si Si Si Si O O Si O Si Si O O Si O Si O O Si O O Si O Si O Si Si O Si Si Si O O O O O O O O Si O O O O Si O O O O O O O O O O O O O O O O O O Hf Hf O O O O O O O O O Hf O O O O O O O O Hf O O O Hf O Hf O O Hf O Hf Hf Hf O O O Hf O O Hf Hf O O Hf O O Hf Hf O O O Hf Hf O O Hf Hf O Hf O O O O Hf Hf O O Hf O O Pr O Pr O Pr O Pr O O Pr O Pr O O O O O Pr Pr O", "tags": "10111100011101110101110110100110100001000111000001010100100100000101011121111211211122212221211122121122112222222211222211212111121121211212122111111111111111111111", "positions_angstrom": [[2.567, 4.847, 10.622], [4.583, 10.281, 5.942], [5.852, 5.878, 10.885], [0.383, 0.462, 10.893], [3.378, 8.807, 15.265], [8.468, 4.033, 9.859], [7.96, 3.932, 8.328], [3.571, 0.845, 5.184], [2.392, 4.998, 7.446], [5.388, 1.804, 11.211], [5.786, 6.79, 9.524], [9.384, 10.345, 10.785], [2.43, 1.911, 5.701], [1.738, 9.454, 12.998], [4.961, 3.0, 10.287], [2.846, 0.76, 9.634], [4.439, 0.126, 7.545], [0.62, 4.419, 11.86], [9.932, 1.533, 7.201], [8.33, 4.66, 11.329], [7.891, 0.115, 13.744], [4.878, 6.085, 12.117], [4.771, 2.489, 8.723], [1.686, 10.275, 10.188], [5.883, 4.324, 10.363], [3.667, 1.329, 8.347], [3.054, 5.995, 9.603], [2.744, 3.464, 5.273], [8.448, 7.494, 6.499], [2.847, 8.455, 13.724], [1.85, 0.417, 13.676], [3.612, 7.319, 6.23], [2.001, 5.378, 12.127], [7.721, 10.218, 5.761], [0.664, 5.128, 5.581], [2.115, 6.365, 8.278], [6.062, 6.389, 7.968], [8.715, 1.162, 14.694], [2.249, 4.91, 5.822], [8.604, 1.15, 8.054], [9.87, 1.815, 5.597], [3.542, 3.598, 10.862], [1.064, 9.351, 8.977], [9.485, 8.729, 10.278], [9.361, 3.34, 5.26], [0.924, 1.578, 5.132], [7.606, 2.42, 7.87], [9.434, 7.773, 7.777], [8.337, 8.736, 5.459], [10.412, 8.166, 9.0], [4.711, 6.505, 7.108], [2.395, 9.529, 11.452], [7.852, 10.403, 7.374], [8.568, 10.31, 12.195], [9.651, 4.77, 6.003], [9.295, 4.494, 7.576], [0.748, 6.774, 9.087], [6.132, 10.405, 5.416], [3.072, 6.178, 5.173], [7.885, 3.614, 12.406], [4.128, 8.732, 5.643], [7.008, 7.414, 7.193], [8.808, 6.131, 5.669], [6.715, 4.896, 7.958], [2.352, 7.602, 7.239], [4.283, 10.159, 15.24], [8.712, 0.802, 5.018], [0.318, 8.751, 12.982], [2.51, 1.845, 7.328], [8.729, 0.744, 9.613], [7.439, 6.059, 11.388], [1.104, 4.163, 10.303], [8.714, 1.648, 23.909], [4.07, 6.95, 19.678], [6.112, 0.018, 19.501], [4.705, 8.836, 20.347], [9.512, 6.839, 15.003], [8.684, 3.399, 21.955], [9.93, 5.121, 20.305], [2.801, 6.105, 18.37], [1.03, 8.634, 23.982], [7.462, 5.014, 19.086], [2.253, 8.029, 19.775], [9.165, 3.835, 15.373], [4.839, 5.137, 22.439], [8.718, 8.641, 23.918], [8.682, 10.388, 21.963], [9.774, 5.348, 11.817], [5.959, 3.39, 22.142], [3.469, 1.641, 23.921], [8.687, 6.899, 21.953], [2.321, 1.55, 19.943], [0.714, 6.893, 22.153], [3.482, 3.19, 19.925], [0.313, 5.905, 17.566], [10.05, 1.936, 20.299], [3.47, 8.632, 23.909], [7.428, 6.89, 23.535], [7.264, 8.839, 19.696], [10.094, 5.145, 22.44], [4.319, 10.394, 18.433], [4.431, 7.578, 15.478], [7.423, 3.394, 23.535], [3.435, 6.87, 21.961], [8.171, 7.115, 19.548], [0.942, 6.227, 19.392], [10.094, 8.64, 22.452], [3.429, 10.394, 21.964], [3.43, 3.381, 21.955], [3.468, 5.128, 23.915], [10.095, 1.642, 22.447], [1.028, 1.643, 23.977], [1.025, 5.143, 23.973], [7.426, 10.392, 23.543], [8.087, 1.592, 17.356], [6.479, 0.841, 13.595], [0.707, 3.392, 22.156], [2.179, 10.388, 23.552], [6.279, 8.638, 23.967], [0.708, 10.39, 22.169], [8.65, 3.443, 19.848], [5.866, 4.851, 17.559], [6.273, 5.141, 23.964], [9.458, 3.11, 18.052], [8.715, 5.149, 23.906], [9.124, 5.556, 16.349], [2.901, 10.05, 19.839], [1.715, 3.961, 19.146], [7.034, 5.577, 16.098], [2.178, 6.884, 23.546], [2.476, 4.487, 17.11], [1.775, 4.676, 15.28], [4.838, 1.642, 22.445], [1.244, 10.288, 18.694], [6.276, 1.647, 23.968], [6.607, 2.88, 16.762], [4.316, 3.451, 18.142], [4.846, 8.636, 22.442], [0.707, 1.794, 18.637], [5.954, 10.391, 22.158], [9.901, 0.707, 17.225], [2.178, 3.388, 23.544], [5.96, 6.887, 22.144], [4.504, 5.082, 20.344], [6.48, 8.239, 16.426], [4.279, 4.968, 16.24], [0.133, 8.88, 17.292], [4.899, 1.585, 20.367], [0.452, 2.358, 14.867], [1.955, 2.418, 16.963], [7.0, 3.156, 14.353], [8.42, 7.353, 17.574], [7.465, 1.729, 19.292], [4.232, 0.976, 12.969], [7.745, 9.12, 14.391], [3.56, 5.727, 14.107], [4.542, 2.642, 14.456], [10.07, 7.76, 19.605], [0.532, 3.18, 12.805], [6.774, 0.023, 17.464], [2.1, 8.819, 16.231], [4.373, 1.551, 16.585], [8.993, 7.592, 12.98], [5.544, 6.796, 18.272]]}, "structure_after_r2SCAN": {"cell_angstrom": [10.5, 10.5, 29.0], "elements": "Si Si Si O Si O Si O O O O Si Si Si Si O O Si O Si Si O O Si O Si O O Si O O Si O Si O Si Si O Si Si Si O O O O O O O O Si O O O O Si O O O O O O O O O O O O O O O O O O Hf Hf O O O O O O O O O Hf O O O O O O O O Hf O O O Hf O Hf O O Hf O Hf Hf Hf O O O Hf O O Hf Hf O O Hf O O Hf Hf O O O Hf Hf O O Hf Hf O Hf O O O O Hf Hf O O Hf O O Pr O Pr O Pr O Pr O O Pr O Pr O O O O O Pr Pr O", "tags": "10111100011101110101110110100110100001000111000001010100100100000101011121111211211122212221211122121122112222222211222211212111121121211212122111111111111111111111", "positions_angstrom": [[2.602, 4.792, 10.585], [4.583, 10.281, 5.942], [5.929, 5.84, 10.838], [0.467, 0.365, 10.873], [3.633, 8.402, 15.027], [8.511, 3.93, 9.835], [7.96, 3.932, 8.328], [3.571, 0.845, 5.184], [2.392, 4.998, 7.446], [5.478, 1.762, 11.169], [5.792, 6.794, 9.514], [9.464, 10.268, 10.757], [2.43, 1.911, 5.701], [1.939, 9.185, 12.835], [5.024, 2.972, 10.284], [2.868, 0.74, 9.628], [4.439, 0.126, 7.545], [0.669, 4.216, 11.776], [9.932, 1.533, 7.201], [8.359, 4.597, 11.277], [8.028, -0.266, 13.721], [4.96, 6.015, 12.062], [4.771, 2.489, 8.723], [1.74, 10.193, 10.118], [5.956, 4.294, 10.304], [3.667, 1.329, 8.347], [3.055, 5.988, 9.598], [2.744, 3.464, 5.273], [8.448, 7.494, 6.499], [3.075, 8.167, 13.472], [2.088, 0.154, 13.508], [3.612, 7.319, 6.23], [2.009, 5.223, 12.103], [7.721, 10.218, 5.761], [0.664, 5.128, 5.581], [2.115, 6.365, 8.278], [6.062, 6.389, 7.968], [8.81, 0.753, 14.734], [2.249, 4.91, 5.822], [8.604, 1.15, 8.054], [9.87, 1.815, 5.597], [3.628, 3.597, 10.869], [1.075, 9.343, 8.874], [9.547, 8.663, 10.253], [9.361, 3.34, 5.26], [0.924, 1.578, 5.132], [7.606, 2.42, 7.87], [9.434, 7.773, 7.777], [8.337, 8.736, 5.459], [10.444, 8.15, 8.96], [4.711, 6.505, 7.108], [2.494, 9.314, 11.258], [7.852, 10.403, 7.374], [8.722, 10.133, 12.188], [9.651, 4.77, 6.003], [9.295, 4.494, 7.576], [0.747, 6.749, 9.078], [6.132, 10.405, 5.416], [3.072, 6.178, 5.173], [7.805, 3.656, 12.379], [4.128, 8.732, 5.643], [7.008, 7.414, 7.193], [8.808, 6.131, 5.669], [6.715, 4.896, 7.958], [2.352, 7.602, 7.239], [4.498, 9.765, 15.01], [8.712, 0.802, 5.018], [0.5, 8.554, 12.888], [2.51, 1.845, 7.328], [8.79, 0.692, 9.604], [7.54, 6.042, 11.265], [1.182, 4.057, 10.21], [9.145, 1.06, 23.629], [4.439, 6.381, 19.455], [6.578, -0.49, 19.199], [5.108, 8.246, 20.084], [9.836, 6.302, 14.682], [9.115, 2.811, 21.674], [10.342, 4.531, 20.041], [3.172, 5.544, 18.146], [1.46, 8.046, 23.702], [7.9, 4.47, 18.768], [2.642, 7.468, 19.55], [9.403, 3.269, 15.328], [5.27, 4.548, 22.159], [9.149, 8.052, 23.638], [9.112, 9.799, 21.682], [9.844, 5.184, 11.727], [6.389, 2.801, 21.862], [3.899, 1.052, 23.641], [9.118, 6.31, 21.673], [2.774, 0.973, 19.621], [1.145, 6.304, 21.873], [3.878, 2.634, 19.662], [0.634, 5.41, 17.318], [10.479, 1.35, 20.045], [3.901, 8.043, 23.629], [7.859, 6.301, 23.255], [7.654, 8.291, 19.383], [10.525, 4.556, 22.16], [4.76, 9.777, 18.138], [4.705, 7.187, 15.203], [7.854, 2.806, 23.255], [3.866, 6.282, 21.681], [8.535, 6.55, 19.272], [1.306, 5.667, 19.134], [10.525, 8.051, 22.172], [3.86, 9.805, 21.684], [3.86, 2.792, 21.675], [3.899, 4.539, 23.635], [10.526, 1.054, 22.167], [1.458, 1.054, 23.697], [1.456, 4.554, 23.693], [7.857, 9.803, 23.263], [8.543, 1.114, 16.96], [6.631, 0.46, 13.524], [1.137, 2.804, 21.876], [2.61, 9.799, 23.272], [6.71, 8.049, 23.686], [1.138, 9.801, 21.889], [9.063, 2.838, 19.569], [6.216, 4.34, 17.323], [6.704, 4.552, 23.684], [9.921, 2.498, 17.813], [9.146, 4.56, 23.626], [9.435, 5.105, 16.093], [3.328, 9.466, 19.57], [2.12, 3.407, 18.901], [7.336, 5.073, 15.835], [2.609, 6.296, 23.266], [2.862, 3.929, 16.887], [2.037, 4.1, 15.088], [5.268, 1.053, 22.165], [1.616, 9.693, 18.509], [6.706, 1.059, 23.688], [6.908, 2.383, 16.607], [4.651, 2.961, 17.863], [5.277, 8.047, 22.162], [1.115, 1.184, 18.373], [6.384, 9.802, 21.878], [10.324, 0.133, 16.929], [2.609, 2.8, 23.264], [6.391, 6.298, 21.864], [4.948, 4.499, 20.064], [6.721, 7.774, 16.312], [4.605, 4.56, 16.01], [0.431, 8.34, 17.124], [5.324, 1.021, 20.069], [0.81, 2.006, 14.709], [2.351, 1.854, 16.71], [7.186, 2.742, 14.259], [8.766, 6.856, 17.29], [7.894, 1.177, 18.993], [4.43, 0.643, 12.851], [7.926, 8.712, 14.281], [3.74, 5.383, 13.972], [4.758, 2.258, 14.345], [10.43, 7.203, 19.355], [0.541, 2.939, 12.654], [7.189, -0.47, 17.153], [2.372, 8.28, 15.992], [4.799, 1.043, 16.43], [9.196, 7.35, 12.819], [5.936, 6.279, 18.066]]}, "notes_on_the_results": {"known_limit": "Where our DFT code holds a lanthanide's 4f shell in the core, it uses pslibrary's PAW files with an added f projector. That projector was set by agreement with VASP, so a repeat in VASP isn't wholly independent. "}, "run_times": ["melt and quench of 2 cells with the learned potential PET-MAD, 64 runs (164 atoms): 1,977 to 4,476 s each on 4 vCPUs (AMD EPYC, Intel Xeon).", "r²SCAN relaxation in our DFT code, 128 runs (164 atoms): 141 to 1,120 s each on 16 vCPUs (AMD EPYC, Intel Xeon).", "HSE06 single point in our DFT code, 4 runs (164 atoms): 504 to 854 s each on 16 vCPUs (AMD EPYC, Intel Xeon)."]}